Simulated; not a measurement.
{"formula": "Y3Al5O12", "space_group": "Ia-3d", "property": "sound speeds, the Debye temperature, and rough estimates of the thermal conductivity", "method": {"name": "Christoffel's equation for sound, starting from the crystal as relaxed in r²SCAN+rVV10", "program": "dft", "run_in": "r²SCAN+rVV10", "by_quantity": ["Debye temperature, longitudinal speed of sound, transverse speed of sound: r²SCAN+rVV10, from the elastic constants"], "in_general": "The elastic constants, from strained cells in the ground state's own method, give the speeds and the Debye temperature. Cahill's model gives the conductivity of a glass, and Slack's formula a rough one for the crystal, with no scattering calculated and the anharmonicity guessed from Poisson's ratio. In our test on 51 measured crystals, with r²SCAN's elastic constants, Slack's was typically off by a factor of 2.6, either way. The ground state's own program gives the stresses. Our own scripts fit the elastic constants to them, and apply the published formulas."}, "values": {"longitudinal_sound_speed_of_a_polycrystal_in_km/s": 8.66, "shear_sound_speed_of_a_polycrystal_in_km/s": 4.99, "Debye_mean_of_the_sound_speeds_in_km/s": 5.54, "highest_sound_speed_in_any_direction_in_km/s": 8.67, "lowest_sound_speed_in_any_direction_in_km/s": 4.97, "acoustic_impedance_of_a_polycrystal_in_MRayl": 39.7, "Debye_temperature_from_the_elastic_constants_in_K": 748, "least_lattice_thermal_conductivity_at_300_K_by_Cahill's_model_in_W/(m_K)": 1.52, "lattice_thermal_conductivity_at_300_K_by_Slack's_formula_in_W/(m_K)": 7.0}, "structure": {"cell": {"a": 11.984}, "sites": [["Y", "24c", 0.125, 0, 0.25], ["Al", "16a", 0, 0, 0], ["Al", "24d", 0.375, 0, 0.25], ["O", "96h", 0.0308, 0.0507, 0.6488]], "relaxed_in": "r²SCAN+rVV10", "starting_structure": "a measured one from the Crystallography Open Database"}, "notes_on_the_results": {"notes": ["Sound, from the elastic constants by the DFT code's r²SCAN+rVV10: in a polycrystal 8.66 km/s lengthwise and 4.99 in shear, from a bulk modulus of 191 GPa, a shear modulus of 114 GPa and a density of 4.58 g/cm³. Its acoustic impedance is 39.7 MRayl.", "The three waves' speeds in km/s are 8.64, 5.01 and 5.01 along a. Over all directions they range from 4.97 to 8.67.", "Debye temperature: 748 K, from a mean speed of 5.54 km/s, which is over the single crystal's directions and weights the slowest waves most.", "Cahill's model gives 1.52 W/(m K) at 300 K for the conductivity that its lattice would have as a glass, which is roughly the least that it could have.", "Slack's formula gives 7 W/(m K) at 300 K, for 80 atoms in the primitive cell and a Grüneisen parameter of 1.50, which is only guessed from Poisson's ratio, 0.25. No scattering of phonons was calculated."]}, "run_times": {"this_calculation": ["r²SCAN+rVV10 relaxation in a fixed cell for the elastic constants, 2 runs (80 atoms, 3×3×3 k-mesh, 5 steps): 47 s each on 16 vCPUs (AMD EPYC)."]}}